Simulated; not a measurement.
{"formula": "Cs4Au7Sn2", "space_group": "R-3m", "property": "electric field gradients and quadrupole couplings", "method": {"name": "r²SCAN", "program": "dft", "known_error": "These runs use's own PAW data, which differ from the ground state's."}, "notes": ["The gradients are for atoms at rest. Vzz is the tensor's principal value of largest size. A coupling is the size of eQVzz/h, for the isotope's tabulated quadrupole moment Q (Stone, IAEA, INDC(NDS)-0833, 2021). A site's number counts its element's sites in the structure's order.", "Spin–orbit coupling is left out, which can move the gradients at and beside Au and Sn. In our tests it moved some heavy elements' by next to nothing, and Bi's in Bi₂Se₃ by over half."], "caution": "Some of these results are doubtful; see the notes after them.", "structure": {"cell": {"a": 6.931, "c": 29.582}, "sites": [["Cs", "6c", 0, 0, 0.1865], ["Cs", "6c", 0, 0, 0.3149], ["Au", "3a", 0, 0, 0], ["Au", "18h", 0.1355, 0.8645, 0.0763], ["Sn", "6c", 0, 0, 0.4496]], "relaxed_in": "r²SCAN", "starting_structure": "a measured one from the Crystallography Open Database"}, "values": {"sites": {"Cs1": {"Vzz_1e21_V_per_m2": -1.13, "asymmetry": 0.0, "isotope": "133Cs", "quadrupole_coupling_size_MHz": 0.094, "highest_NQR_line_MHz": 0.02}, "Cs2": {"Vzz_1e21_V_per_m2": 0.72, "asymmetry": 0.0, "isotope": "133Cs", "quadrupole_coupling_size_MHz": 0.06, "highest_NQR_line_MHz": 0.013}, "Au1": {"Vzz_1e21_V_per_m2": -33.8, "asymmetry": 0.0, "Vzz_axis": "along c", "isotope": "197Au", "quadrupole_coupling_size_MHz": 447, "highest_NQR_line_MHz": 223}, "Au2": {"Vzz_1e21_V_per_m2": -41.0, "asymmetry": 0.15, "Vzz_axis": "towards a neighbouring Sn", "isotope": "197Au", "quadrupole_coupling_size_MHz": 542, "highest_NQR_line_MHz": 272}, "Sn": {"Vzz_1e21_V_per_m2": 7.58, "asymmetry": 0.0}}}, "ground_state": {"method": "r²SCAN", "program": "dft", "energy_above_hull_meV_per_atom": 0, "magnetic_order": "none"}, "notes_on_the_results": {"notes": ["By Löwdin's projections in the DFT code, Au1's d orbitals hold 9.71 electrons, and dxy + dx²−y² − (dxz + dyz)/2 − dz² is +0.08, with z along the axis of Vzz; Au2's d orbitals hold 9.73 electrons, and dxy + dx²−y² − (dxz + dyz)/2 − dz² is +0.10, with z along the axis of Vzz. These counts move charge from anions to cations, so they compare only between sites with like neighbours, and to about 0.03 electron. A positive imbalance makes Vzz more positive, but uneven p orbitals, which aren't counted, often outweigh it.", "The gradient at Au1 and Au2 is less sure than the known error says. Those of linear gold(I) were 11 to 38% too small, and those of square-planar gold(III) up to 1.9 mm/s off, most of all where the measured one is near zero.", "At Cs1, Cs2 and Sn, a coarser mesh of k-points may change the gradient by up to a quarter, or by 0.04 × 10²¹ V/m² where it is small."]}, "run_times": {"this_property": ["r²SCAN single point with electric field gradients (13 atoms, 500 k-points): 70 s on 4 vCPUs (Intel Xeon).", "r²SCAN single point with electric field gradients on a coarser k-mesh as a check (13 atoms, 196 k-points): 12 s on 4 vCPUs (AMD EPYC).", "r²SCAN single point (13 atoms, 196 k-points): 39 s on 4 vCPUs (AMD EPYC).", "Together these used 8.1 vCPU-minutes."]}}